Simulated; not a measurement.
{"formula": "NdCu4Au", "space_group": "F-43m", "property": "optical response and colour of a metal", "method": {"name": "r²SCAN", "program": "our DFT code", "known_error": "In our tests on 21 metals, its reflectance near 633 nm missed the measured one by 4 percentage points in the median, but by 19 to 28 in copper, TiN and AuAl₂, and in an earlier test by 38 in VN."}, "notes": ["The spectrum is that of independent particles, without local fields or spin–orbit coupling. The free electrons' damping isn't calculated, but taken as 0.1 eV. The transitions between bands are smeared by 0.1 eV, and their lifetimes, which would smooth peaks and dips, are left out.", "A reflectance is a flat surface's at normal incidence, and the colour is that of its mirror reflection in daylight. They and ε are means over polarisations. The film is free-standing and has that mean ε, and the sunlight is AM1.5G. The sphere is far smaller than the wavelength, and a value for a range is a mean over photon energy. The dip is the lowest clear local minimum from 390 to 750 nm, and its place is only rough.", "r²SCAN puts the filled d bands of Cu too high, so any transitions from them begin too low, in a true metal by some tenths of an eV. The 4f electrons of Nd are held in the core, so every transition from or to them is missing.", "The lowest plasmon is taken as the first energy at which ε₁ rises through zero with an ε₂ under 2, or under 5 if that zero is sharp. The strongest peak of energy loss can lie far higher. Over 8 eV ε₁ often grazes zero, so the plasmon can be many eV wide, and another zero could have counted. Its energy hasn't been tested against measurement.", "The remaining notes are on the crystal's structure and ground state.", "Nd is calculated as trivalent, with its 4f electrons held in the core, so their moment and levels are left out. Its PAW file is pslibrary's, regenerated with an added f projector that was set by agreement with VASP.", "The ground state's values with spin–orbit coupling are our DFT code's without it, plus the changes that VASP finds in r²SCAN, since our DFT code can't add it with our PAW files that hold 4f electrons in the core."], "structure": {"cell": {"a": 7.168}, "sites": [["Nd", "4a", 0, 0, 0], ["Cu", "16e", 0.6234, 0.6234, 0.6234], ["Au", "4c", 0.25, 0.25, 0.25]], "relaxed_in": "r²SCAN", "starting_structure": "a calculated one from the Open Quantum Materials Database"}, "values": {"unscreened_plasma_energy_of_free_electrons_eV": 3.28, "lowest_plasmon_eV": 10.99, "interband_onset_eV": null, "reflectance_percent": {"450 nm": 54, "550 nm": 56, "633 nm": 42, "650 nm": 39}, "permittivity_at_633_nm": {"ε1": 12, "ε2": 14}, "dip_in_reflectance": {"wavelength_nm": 740, "reflectance_percent": 34}, "interband_ε2": {"0.5 eV": 162, "0.75 eV": 56, "1 eV": 28, "1.25 eV": 10, "1.5 eV": 5.7, "2 eV": 17, "3 eV": 13, "5 eV": 8.6}, "colour_CIELAB": {"L*": 78, "a*": -6, "b*": -1, "C*": 6}, "sunlight_absorbed_by_an_opaque_piece_percent": 40, "daylight_through_a_10_nm_film_percent": 21, "absorption_of_a_small_sphere_in_water_um2_per_um3": {"400 to 700 nm": 14, "700 to 1350 nm": 9.5}, "mean_interband_ε2_from_800_to_2500_nm": 41}, "ground_state": {"method": "r²SCAN", "program": "our DFT code", "energy_above_hull_meV_per_atom": 3, "magnetic_order_without_4f_moments": "none"}, "notes_on_the_results": {"notes": ["The mean ε₁ first rises through zero at 1.60 eV, but with an ε₂ of 7.1 that is too damped to count as a plasmon. The lowest zero that is sharp, or has little loss, is the plasmon at 10.99 eV.", "Up to 8 eV, the mean ε₂ of the transitions between bands has local peaks of 24 at 2.2 eV, 10 at 4.1 eV and 9.0 at 5.3 eV. It is already over 1 at 0.3 eV, the lowest energy that is looked at, so no onset is given. A clear window, in which it stays under 1 just above the plasmon, is looked for only where the plasmon lies under 5 eV.", "Between 0.5 and 5 eV, a small sphere of it in water absorbs with its most prominent peak at 1.52 eV, where its cross-section for each volume is 26 μm² per μm³ and ε is −3.7 + 6.2i. By 5 eV that cross-section has risen further, to 52. The sphere's plasmon needs ε₁ near −3.5 and a small ε₂."]}, "run_times": {"this_property": ["Our DFT code, r²SCAN single point with independent-particle optics (6 atoms, 9×9×9 k-mesh, 34 empty bands): 17 min on 4 vCPUs (AMD EPYC)."]}}